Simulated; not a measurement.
{"formula": "Ag2MgGeO4", "space_group": "I-4", "property": "point defect", "of": {"defect": "Co on Mg's site"}, "method": {"name": "r²SCAN supercell at one k-point, searched from several starting structures in PBEsol, relaxed in VASP, given its energies by single points in our DFT code, corrected for its size, and set against HSE06's band edges", "program": "VASP 6.6.1 for the supercells' structures, with our DFT code for their energies, our DFT code for the band edges and the permittivity, and pydefect 0.10.1 for the correction", "known_error": "Twenty-nine levels of Ti to Cu, nearly all in tetrahedral semiconductors, were 0.2 eV from measured ones on average, but both in gaps of over 3.5 eV were 0.8 too high; formation energies were 0.5 eV off for Schottky and Frenkel pairs, nearly all in halides, and a like calculation of neutral oxygen vacancies was 0.8 eV off. All those tests but the oxygen vacancies' had VASP's energies for the supercells, and not our DFT code's. The cells weren't relaxed again in our DFT code, which would usually change the energies only slightly. A capture's relaxation and emission peak are more sensitive to that."}, "notes": ["Charges from +3 to −1 were calculated, in a supercell of 64 atoms whose images lie 10.1 Å apart. There, at one mean-value k-point, away from Γ, VASP relaxed 27 defect structures with PBEsol, and then, with r²SCAN, the best at each charge that the defect held. A relaxation stops, often at its first step in the second functional, once it is predicted to gain under 4 meV more in the first or 8 meV in the second, and that gain is counted. One that runs out of steps may have up to 50 meV left. The size correction (after Kumagai and Oba) uses a static permittivity of 8.4 to 12.4 by axis.", "The remaining notes are on the crystal's structure and ground state.", "r²SCAN puts Cu's and Ag's filled d levels too high, so such a compound's gap is typically 0.8 to 1.5 eV too narrow, and can close."], "caution": "Some of these results are doubtful; see the notes after them.", "values": {"host_band_gap_eV": 1.98, "stable_charges": [1, 0], "further_charges_may_be_stable": true, "transition_levels": [{"charges": "+1/0", "above_valence_band_eV": 1.45, "below_conduction_band_eV": 0.53}], "formation_energy_with_fermi_level_at_valence_band_top_eV": {"+3": 0.68, "+2": 0.13, "+1": -0.29, "0": 1.16}, "formation_energy_with_fermi_level_in_mid_gap_eV": 0.7, "growth_for_these_energies": {"chemical_potentials_from_elements_at_0_K_eV": {"Co": -3.25, "Mg": -5.88}, "in_equilibrium_with": ["the phases into which the crystal would decompose, in its place", "solid Ag₄GeO₄ (structure by analogy)", "solid Mg₂GeO₄ from the Materials Project", "solid AgCoO₂ from the Materials Project", "solid Ag₅GeO₄ from the Materials Project", "solid MgGeO₃ from the Materials Project"]}, "unpaired_electrons": {"+1": 4, "0": 3}, "capture_of_a_carrier": {"charge_before": 0, "captures": "hole", "zero_phonon_line_eV": 1.45, "relaxation_energy_eV": null, "mean_phonon_energy_meV": null, "huang_rhys_factor": null, "classical_barrier_to_nonradiative_capture_eV": null, "emission_peak_if_radiative_eV": null, "emission_width_at_300_K_eV": null}}, "structure": {"cell": {"a": 5.054, "c": 8.599}, "sites": [["Ag", "2a", 0, 0, 0], ["Ag", "2c", 0, 0.5, 0.25], ["Mg", "2b", 0, 0, 0.5], ["Ge", "2d", 0, 0.5, 0.75], ["O", "8g", 0.1624, 0.2665, 0.6324]], "relaxed_in": "r²SCAN", "starting_structure": "a calculated one from the Alexandria database"}, "ground_state": {"method": "r²SCAN", "program": "our DFT code", "energy_above_hull_meV_per_atom": 42, "magnetic_order": "none"}, "notes_on_the_results": {"notes": ["Aligned by the mean electrostatic potential, HSE06's valence-band top lies 0.87 eV below r²SCAN's, and its conduction-band bottom 0.34 eV above r²SCAN's, whose gap is 0.78 eV with the supercell's settings. Unless it is said below, a deep level stays put while those edges move, so its depth changes by that edge's shift.", "The formation energies and levels are from single points in our DFT code with r²SCAN, at the same k-point, on the structures that VASP relaxed: the perfect cell's and the defect's at charges of +3, +2, +1, 0 and −1. The elements' energies are our DFT code's too, as the chemical potentials are. The structures, the spins, the orbitals that decide which states count and the relaxation that follows a capture are VASP's. So are r²SCAN's own gap and band edges above, and the energy by which the perfect crystal traps a carrier, which therefore compares only roughly with the energies here.", "At a charge of +1, with four unpaired electrons and 75% of the atoms' spin on one Co, it has 4 O at 1.88 Å, where Mg had 4 O at 1.95 Å. At a charge of 0, with three unpaired electrons and 90% of the atoms' spin on one Co, it has 4 O at 1.94 Å, where Mg had 4 O at 1.95 Å.", "By these energies the crystal can't form from O₂ at 1000 K and 1 bar (−1.10 eV for O), so, of the growths that its competing phases allow, the one that needs the least of that gas is taken, whether or not it is the best. These energies put the crystal 42 meV per atom above its competing phases of other formulas, so it is taken as level with them, which narrows the chemical potentials' range or fixes them.", "At a charge of 0 the defect can capture a hole from the valence-band top, which frees 1.45 eV. The energy that the atoms then give to phonons is uncertain, since before they move the captured carrier may lie partly in a band, so it isn't given, and nor is what follows from it. Any error in HSE06's gap passes into these energies. Transitions within Co's own d or f shells weren't calculated. The hole is taken from its band's edge, though by this method it first traps itself in this crystal, by 0.56 eV, which would lower the zero-phonon line by as much.", "Where Co has a partly filled d or f shell, its levels are less sure, since r²SCAN misplaces such a shell. At a charge of +3 a state with four unpaired electrons lay lowest in PBEsol, but had some of its charge in a band. So the one that was kept, with no unpaired electrons, may be an excited state, and that charge more stable than it seems.", "With the Fermi level at the valence-band top, the formation energy is 5.73 eV at a charge of −1. By these runs that charge is never stable, and in a larger cell the defect may not keep it.", "With the Fermi level less than 0.29 eV above the valence-band top its energy is below zero, so it would form until it had pushed the Fermi level back.", "At a charge of +2, where it isn't stable, the last carriers may be the band's own, which only so small a cell holds near the defect. The size correction reaches 1.7 eV, so the energy at a charge of +3 is less sure. Only the nearest neighbours are listed, so longer bonds may be left out."]}, "run_times": {"this_property": ["Our DFT code, r²SCAN single point, 7 runs: from 3 s (8 atoms, 75 k-points) to 51 s (64 atoms, 1 k-point, spin-polarised) on 4 vCPUs, summing to 3.6 min.", "Our DFT code, HSE06 single point with band energies (8 atoms, 128 k-points, bands at 1 k-point): 35 s on 16 vCPUs (Intel Xeon).", "Our DFT code, r²SCAN single point with band energies (8 atoms, 6×6×6 k-mesh, bands at 4 k-points): 6 s on 4 vCPUs (Intel Xeon 6975P-C).", "Our DFT code, r²SCAN DFPT Γ-point phonons, permittivity and Born charges with their ground state (8 atoms, 6×6×6 k-mesh, further k-points of its own for the field's response): 1.9 min on 4 vCPUs (AMD EPYC 9R45).", "pydefect, finite-size charge corrections, 30 runs: 2 to 4 s each on 4 vCPUs, summing to 70 s.", "Its runs, timed or not, include those on the perfect crystal, and any on an element, but not those behind its hull of competing phases."]}}